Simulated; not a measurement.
{"formula": "NaTl2U3Se8", "space_group": "R3m", "property": "orbital make-up of the electronic states", "method": {"name": "r²SCAN+rVV10, with Löwdin's projections of the states", "program": "our DFT code", "known_error": "In our tests on 61 crystals, our DFT code and VASP agreed within 0.05 eV on a centre and 1 point on a share nine times in ten, but another choice of orbitals often changes a share by 10 to 60% of itself, and typically moves a centre by 0.1 eV, or by 0.3 for an early metal's d and 0.7 for a metal's p."}, "notes": ["Our DFT code projects the states on free atoms' orbitals, made orthogonal by Löwdin's method, and our own script averages over energy, so counts and shares are approximate.", "A shell's centre is the mean energy of the middle 80% of its filled states, over all its element's atoms, and its marks are the means around their 10% and 90% points. Its count includes its share of the bonds, so a formally empty shell has one too.", "Energies are from the Fermi level, and states are counted down to −12 eV, or −17 for Tl 6s, Tl 6p, U 6d and Se 4p. A shell may have gaps between its marks, so its centre is a mean and needn't be a level. Weight in a distant band can pull a mark far out, and the centre too.", "In reality the 5f states of U are much changed by spin–orbit coupling and by correlation, which are left out, so their figures are only a rough guide.", "Densities of states are of both spins, and are converged to about 5%, except beside narrow peaks and in dips. Those at the Fermi level are averaged over about 0.1 eV, so beside a steep edge they take in its tail.", "The rest of the states lies in shells that aren't named, such as most elements' outer s, or in no orbital, as between the atoms. Most metals' empty p shells aren't projected on, so their neighbours' counts and shares take in part of that weight.", "The d shell of U is wide enough to take in part of the neighbours' states, so its weight in the filled states and at the Fermi level can be too high.", "These states are calculated without spin–orbit coupling, which would split Se 4p and Tl 6p.", "The remaining notes are on the crystal's structure and ground state.", "A partly filled 5f shell has several states in r²SCAN, and a calculation can end in one that is up to 0.1 eV per atom above the lowest, with another gap and another ranking of the magnetic orders.", "The ground state's moments on uranium are the spins alone, without the orbital moments that spin–orbit coupling brings. The real moments on uranium, and their order, may be quite different, or they may vanish.", "r²SCAN puts the filled 5f levels of uranium too high and the empty ones too low, which can close a gap, and then makes its magnetic order unreliable.", "r²SCAN+rVV10 can give a metal moments that are too large, or that the real one lacks, and can choose the wrong order."], "caution": "The crystal's structure or ground state is in some doubt; see the notes after the results.", "structure": {"cell": {"a": 8.396, "c": 22.875}, "sites": [["Na", "3a", 0, 0, 0], ["Tl", "3a", 0, 0, 0.2563], ["Tl", "3a", 0, 0, 0.629], ["U", "9b", 0.1676, 0.8324, 0.46], ["Se", "3a", 0, 0, 0.3956], ["Se", "3a", 0, 0, 0.8635], ["Se", "9b", 0.1571, 0.8429, 0.7274], ["Se", "9b", 0.1796, 0.8204, 0.1918]], "relaxed_in": "r²SCAN+rVV10", "starting_structure": "a calculated one from the Alexandria database"}, "values": {"filled_shells": {"Tl 6s": {"electrons_per_atom": 1.9, "centre_eV": -4.45, "lower_mark_eV": -5.7, "upper_mark_eV": -0.8}, "Tl 6p": {"electrons_per_atom": 1.0, "centre_eV": null, "lower_mark_eV": null, "upper_mark_eV": -1.4}, "U 6d": {"electrons_per_atom": 2.4, "centre_eV": null, "lower_mark_eV": null, "upper_mark_eV": -1.7}, "U 5f": {"electrons_per_atom": 2.8, "centre_eV": -0.92, "lower_mark_eV": -2.2, "upper_mark_eV": -0.2}, "Se 4p": {"electrons_per_atom": 4.4, "centre_eV": -2.39, "lower_mark_eV": -3.8, "upper_mark_eV": -1.2}}, "states_at_the_fermi_level_per_eV_per_atom": 0.13, "mean_states_per_eV_per_atom_in_ranges_from_the_fermi_level": {"−1.5 to 0 eV": 0.64, "−0.3 to 0 eV": 0.36, "0 to 0.3 eV": 0.13, "0 to 1.5 eV": 0.71}, "shares_at_the_fermi_level_percent": {"U 5f": 80, "Se 4p": 9, "U 6d": 7, "Tl 6p": 1, "Tl 6s": 1, "the rest": 2}, "states_at_the_fermi_level_per_eV_per_atom_of_its_element": {"Tl 6s": 0.006, "Tl 6p": 0.007, "U 6d": 0.044, "U 5f": 0.5, "Se 4p": 0.022}}, "ground_state": {"method": "r²SCAN+rVV10", "program": "our DFT code", "energy_above_hull_meV_per_atom": 81, "magnetic_order": "ferromagnetic", "kind_of_order_is_decided_in_this_method": false}, "notes_on_the_results": {"notes": ["Part of Tl 6p lies far down, among the s bands, which pull its lower mark down to −12.4 eV, and can pull its centre too, which comes out at −3.84 eV, so neither is given as a value.", "Part of U 6d lies far down, among the s bands, which pull its lower mark down to −12.6 eV, and can pull its centre too, which comes out at −4.14 eV, so neither is given as a value.", "Within 1.5 eV of the Fermi level the density of states, per eV and atom and averaged over about 0.1 eV, is highest (2.81) at the upper end of that range. Within 1.5 eV of the Fermi level it is lowest (0.12) at +0.05 eV.", "The remaining notes are on the crystal's structure and ground state.", "The magnetic order is undecided, since an order that lay near or below parallel spins in rougher runs has no final run on this structure.", "A distortion to a lower symmetry strains the crystal by up to 0.7% and shifts atoms by up to 0.03 Å, which is averaged out in the structure that is given.", "The ground state's bands, in r²SCAN+rVV10, touch or overlap only slightly, and that functional can close a real gap."]}, "run_times": {"this_property": ["Our DFT code, r²SCAN+rVV10 single point with density of states, with its SCF unconverged (28 atoms, 75 k-points, 405-point k-mesh for the density of states, spin-polarised): 25 min on 16 vCPUs (Intel Xeon).", "Our DFT code, r²SCAN+rVV10 single point with density of states (28 atoms, 75 k-points, 405-point k-mesh for the density of states, spin-polarised): 34 min on 32 vCPUs (AMD EPYC).", "Together these used 25 vCPU-hours."]}}